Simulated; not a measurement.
{"formula": "KNdTe2", "space_group": "R-3m", "property": "Seebeck coefficient against doping and temperature", "of": {"carriers": "electrons"}, "method": {"name": "Boltzmann equation at a constant relaxation time, on HSE06's bands without spin–orbit coupling, as our own script fitted them to its levels and r²SCAN's", "program": "Our DFT code and BoltzTraP2 26.3.1", "known_error": "In our only tests with gaps over 1 eV in r²SCAN, on three oxides and TiCoSb, whose gaps reach 2.2 eV, it fell short of all 14 measured coefficients, typically by a third. Those tests were with spin–orbit coupling. Our checks add no k-points between the lines that a note describes, so a value can occasionally be off by several times what they show, above all where many bands cross near an edge, as in a supercell."}, "notes": ["Each mass is that of one parabolic band with as many electrons and the same conductivity or Seebeck coefficient.", "The values without an axis are for grains of all orientations side by side.", "While one sign of carrier conducts, the coefficient depends on how the relaxation time changes with energy, and not on its length. The second set of values has scattering in proportion to the density of states, which in doped crystals missed measurements by more, nearly always falling short, and sometimes had the wrong sign.", "The highest power factor is sought among the dopings of 10¹⁷ to 10²¹ per cm³ that give the coefficient the carriers' own sign, and leave the Fermi level within 0.5 eV of the gap.", "Doping only moves the Fermi level in the static crystal's bands, which is crude at 10²¹ per cm³. Phonon drag and polarons are left out, and whether the crystal can be so doped or so heated isn't calculated.", "The remaining notes are on the crystal's structure and ground state.", "Nd is calculated as trivalent, with its 4f electrons held in the core, so their moment and levels are left out. Its PAW file is pslibrary's, regenerated with an added f projector that was set by agreement with VASP.", "The gap in r²SCAN+rVV10 is typically 20 to 30% too narrow, by our tests.", "With spin–orbit coupling a gap in r²SCAN+rVV10 is usually too narrow, so it needn't be nearer the real one than the gap without.", "The ground state's values with spin–orbit coupling are our DFT code's without it, plus the changes that VASP finds in r²SCAN, since our DFT code can't add it with our PAW files that hold 4f electrons in the core."], "caution": "Some of these results are doubtful; see the notes after them.", "structure": {"cell": {"a": 4.583, "c": 24.335}, "sites": [["K", "3a", 0, 0, 0], ["Nd", "3b", 0, 0, 0.5], ["Te", "6c", 0, 0, 0.2395]], "relaxed_in": "r²SCAN+rVV10", "starting_structure": "a measured one from the Crystallography Open Database"}, "values": {"net_doping_per_cm3": [1e+18, 1e+19, 1e+20, 1e+21], "seebeck_coefficient_microvolt_per_K": {"300 K": [-522, -325, -145, -41], "600 K": [-614, -416, -225, -79], "900 K": [-670, -472, -278, -112]}, "seebeck_coefficient_with_scattering_by_density_of_states_microvolt_per_K": {"300 K": [-474, -279, -106, -16], "600 K": [-562, -364, -176, -38], "900 K": [-613, -415, -222, -65]}, "seebeck_coefficient_by_axis_microvolt_per_K": {"a": {"300 K": [-523, -326, -147, -43], "600 K": [-617, -419, -229, -84], "900 K": [-675, -477, -283, -119]}, "c": {"300 K": [-518, -321, -141, -29], "600 K": [-603, -406, -213, -54], "900 K": [-649, -450, -255, -76]}}, "conductivity_over_relaxation_time_1e18_per_ohm_m_s": {"300 K": [0.061, 0.6, 5.9, 51], "600 K": [0.057, 0.57, 5.6, 49], "900 K": [0.054, 0.54, 5.3, 47]}, "conductivity_over_relaxation_time_by_axis_1e18_per_ohm_m_s": {"a": {"300 K": [0.071, 0.7, 6.9, 62], "600 K": [0.068, 0.68, 6.7, 61], "900 K": [0.065, 0.65, 6.4, 60]}, "c": {"300 K": [0.041, 0.41, 3.9, 28], "600 K": [0.037, 0.36, 3.5, 25], "900 K": [0.032, 0.32, 3.1, 23]}}, "undoped_seebeck_coefficient_microvolt_per_K": {"900 K": -176}, "undoped_seebeck_coefficient_with_scattering_by_density_of_states_microvolt_per_K": {"900 K": -64}, "undoped_seebeck_coefficient_by_axis_microvolt_per_K": {"a": {"900 K": -87}, "c": {"900 K": -716}}, "undoped_conductivity_over_relaxation_time_1e18_per_ohm_m_s": {"900 K": 0.00011}, "undoped_conductivity_over_relaxation_time_by_axis_1e18_per_ohm_m_s": {"a": {"900 K": 0.00014}, "c": {"900 K": 4.5e-05}}, "undoped_carriers_of_each_sign_per_cm3": {"900 K": 1100000000000000.0}, "fermi_level_above_the_conduction_band_bottom_eV": {"300 K": [-0.09, -0.03, 0.05, 0.26], "600 K": [-0.24, -0.12, 0.01, 0.25], "900 K": [-0.41, -0.23, -0.04, 0.23]}, "conductivity_mass_in_electron_masses": {"300 K": [0.47, 0.47, 0.48, 0.56], "600 K": [0.49, 0.49, 0.5, 0.57], "900 K": [0.52, 0.52, 0.53, 0.6]}, "seebeck_mass_in_electron_masses": {"300 K": [1.2, 1.2, 1.3, 1.4], "600 K": [1.3, 1.3, 1.3, 1.4], "900 K": [1.3, 1.3, 1.3, 1.4]}, "highest_power_factor_over_relaxation_time_1e10_W_per_m_K2_s": {"300 K": 13, "600 K": 35, "900 K": 61}, "doping_at_that_power_factor_per_cm3": {"300 K": 1e+20, "600 K": 4e+20, "900 K": 6e+20}, "seebeck_coefficient_at_that_power_factor_microvolt_per_K": {"300 K": -133, "600 K": -132, "900 K": -140}, "gap_of_these_bands_eV": 1.86}, "ground_state": {"method": "r²SCAN+rVV10", "program": "our DFT code", "energy_above_hull_meV_per_atom": 0, "magnetic_order_without_4f_moments": "none"}, "notes_on_the_results": {"notes": ["The bands are r²SCAN's, corrected by a fit to HSE06's own levels at 56 k-points. Near the edges the fit misses a point that is left out of it by about 1 meV, on average.", "The bands have a gap of 1.86 eV, against a gap of 1.53 eV in r²SCAN. The 4f electrons of Nd are held in the core. That leaves out their moments, which would scatter the carriers, and their levels, which may lie in the gap and trap them.", "Within 0.3 eV of their bottom, the conduction bands have minima at the zone-boundary point k = (0, 0.5, 1) (3 valleys). Here k is in the reciprocal axes of the conventional cell. Valleys with a barrier of under 15 meV between them count as one. Where two bands cross, the interpolation can make the crossing look like a valley.", "These bands leave out spin–orbit coupling, which our DFT code can't give with the PAW files that we made to hold 4f in the core. It would change the coefficient wherever it splits or moves a band's edge. In VASP's r²SCAN, the bands have a gap of 1.24 eV with it, and a gap of 1.54 eV without.", "The sums count the calculated bands' states within 1.2 eV of the band edges, with BoltzTraP2's limit on the Fermi function's argument (fd._FD_XMAX) set to 60. For the second set, our script finds the mean squared velocity at each energy in bins of 0.005 meV, on up to eight randomly shifted k-meshes.", "BoltzTraP2 interpolated the bands from 524 k-points that symmetry leaves distinct, and misses further points near the edges by about 2 meV. The crystal's lattice planes lie up to 8.1 Å apart, so each k-point near a band edge was put on a line of 16 across the zone, at right angles to those planes. As a check, the sums were repeated with lines of half as many, and with a Fourier series that is smoother from one line to the next, each time with other random shifts. That changes the given tables of Seebeck coefficients and conductivities by 1% or less, with a coefficient's size taken as at least 86 μV/K and at most 500.", "The undoped values hang on the gap, and the coefficient above all on the assumption that electrons and holes have the same relaxation time. At 900 K they hold only for a perfect crystal, since a real one's defects can outnumber so few carriers. At 300 and 600 K so few carriers cross the gap that they aren't given.", "The remaining notes are on the crystal's structure and ground state.", "The ground state's band edges weren't searched for again with spin–orbit coupling, so its gap with that may be too wide."]}, "run_times": {"this_property": ["Our DFT code, r²SCAN single point, 2 runs (4 atoms): 6 s (64 k-points) and 13 s (256 k-points) on 4 vCPUs (Intel Xeon).", "Our DFT code, r²SCAN single point with band energies, 7 runs (4 atoms, 64 k-points): from 6 s (bands at 18 k-points) to 15 s (bands at 118 k-points) on 4 vCPUs (Intel Xeon), summing to 67 s.", "Gaussian-process model of a hybrid's correction to the bands, 3 runs: 1 to 2 s each on 4 vCPUs (AMD EPYC), summing to 5 s.", "Our DFT code, HSE06 single point with band energies, 2 runs (4 atoms, 32 k-points, light settings): 59 s (bands at 20 k-points) and 75 s (bands at 28 k-points) on 16 vCPUs (AMD EPYC).", "Our DFT code, r²SCAN single point with band energies, 2 runs (4 atoms, 64 k-points): 8 s (bands at 159 k-points) and 10 s (bands at 160 k-points) on 16 vCPUs (Intel Xeon).", "BoltzTraP2, band interpolation and Boltzmann transport, 3 runs (4 atoms, 6 bands): from 16 s to 18 s (both of those: 524 irreducible k-points) on 4 vCPUs (AMD EPYC), summing to 50 s.", "BoltzTraP2, band interpolation and search for valleys (4 atoms, 6 bands, 211 irreducible k-points): 5 s on 4 vCPUs (AMD EPYC).", "Together these used 50 vCPU-minutes."]}}